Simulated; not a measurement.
{"subject": "Diffusion of one N adatom on bare α-Al₂O₃(0001)", "series": ["Adatoms on bare α-Al₂O₃(0001), in which the adatom changes", "N adatoms on bare faces of compounds and semiconductors, in which the substrate changes"], "substrate": "The cell has Al₅₆O₈₄ and one adatom, in 12.58 × 12.58 Å at 120°, and is 22.3 Å high. The slab was cut from the bulk crystal, with 4 Al–O₃–Al layers, of which the lowest is held. Its back is bare. Its lattice constants are r²SCAN+rVV10's. The clean slab was relaxed in each semilocal method, also from one random shake, which found nothing lower by over 0.02 eV.", "method": {"r²SCAN+rVV10": "Plane-wave PAW in the DFT code, with a cutoff of 570 eV (the middle of a smooth one), 2 × 2 k-points centred on Γ, Gaussian smearing of 0.01 eV extrapolated to zero, and a dipole correction. Spin is collinear, with a free moment. Each site and saddle is converged to 0.03 eV/Å on DFT's own forces, and each saddle's DFT curvature along its path is negative or nearly zero, unless a doubt says otherwise. Forces had an SCF tolerance of 1e-6 eV an atom, which is looser than the default. Each energy had the default, and the program's search for lower electronic states.", "rev-vdW-DF2": "Converged in the same way in the same cell, with a cutoff of 510 eV. Its points began at r²SCAN+rVV10's, and it had no search of its own for other sites or paths.", "PBEsol": "Converged in the same way in the same cell, with a cutoff of 510 eV. r²SCAN+rVV10's points didn't give its barriers, so it had a search of its own, from those paths.", "HSE06+D3(BJ)": "Single points on r²SCAN+rVV10's structures, at 510 eV, with the search for lower electronic states. D3 has its published weights, under which its coefficients can jump along a path, so the barriers are HSE06's without it. Only each route's highest saddle was repeated.", "search": "The learned potential PET-MAD-S v1.6.0 and then PET-OMat-S v1.0.0, corrected to this case's 119 r²SCAN+rVV10 points, proposed the structures. From 11 unlike places it found 3 sites and traced 6 paths between sites. Exchange with the surface's atoms isn't covered. Every energy here is DFT's, but which sites a saddle joins, and the stability of each point in other directions, rest on that corrected potential. One more round let routes stop at minima beneath the surface that lie above the lowest site, and gave no clearly lower route on the corrected potential.", "left_out": "The energies have no zero-point or thermal part, and no spin–orbit coupling. The cell is neutral, and the surface has no defects but those named."}, "known_errors": ["Against 87 measured barriers on flat faces, mostly of metals, r²SCAN+rVV10's median error is 26% (0.08 eV), more often too high than too low, which misses our mark of 20%. Between cases that share an adatom or a substrate and differ by over 0.1 eV, it has the right order in 169 of 186 pairs, with a mean error of 47% of the mean difference. The measurements have errors too, and those of different laboratories sometimes differ severalfold. Only 9 of them aren't on metals (Ge(001), Si(001), TiO2(110), graphene), and there the median error is 31% (0.09 eV), or 26% in PBEsol.", "Against 26 measured adsorption energies of metal atoms, nearly all on metals, r²SCAN+rVV10's median error is 26% (0.53 eV; always guessing the measured median gives 15%), and it binds too strongly in 21. That misses our mark of 10%.", "A harder search from other starts, begun on another potential, was made for 19 random cases of this sort (4 slower ones, on the less symmetric faces above all, had not ended, and may do worse). It changed 1 of 18 barriers by over 0.03 eV (+0.12 eV), and 3 more had a value in only one of the searches. Rearranged structures are only met by chance, and it met one over 0.1 eV below the usual search's lowest in 4 of those cases. In one its lowest site was 0.1 eV (3%) lower.", "Thicker or wider slabs of this sort weren't tried with an adatom."], "meanings": "An adsorption energy is from the clean slab and the free atom, and is negative where the atom binds. A barrier for hopping is the highest saddle on the lowest route that was found from the adatom's lowest site to a copy of it, less that site's energy. A structure counts as rearranged, and not as a site, if an atom of the slab has left its place, or if the adatom lies over 2 Å below where it would touch the slab from above (by covalent radii).", "doubts": ["Some of these results are doubtful; see the notes after them."], "energies_eV": {"barrier for hopping, in the easiest direction": {"r²SCAN+rVV10": 0.878, "rev-vdW-DF2": 1.177, "HSE06": 0.847}, "adsorption energy": {"r²SCAN+rVV10": -0.989, "rev-vdW-DF2": -1.295, "PBEsol": -1.437, "HSE06+D3(BJ)": -0.955}}, "not_found": ["The barrier for hopping in the easiest direction isn't given in PBEsol, as PBEsol's lowest route runs below the site from which it starts, by 0.17 eV on the corrected potential (though DFT converged no well as deep), so the atom may be trapped on the way. That route's top lies 1.39 eV above the site."], "agreement_between_methods": ["The barrier for hopping spans 0.330 eV among these 3 methods, or 34% of their mean size.", "The adsorption energy spans 0.482 eV among these 4 methods, or 41% of their mean size.", "They agree on the sign of each energy that more than one of them gives."], "rates_per_second": {"about": "At 25, 100, 250 and 400 °C, for crossing one copy of that saddle from the site that its barrier counts from, by transition-state theory with no tunnelling or recrossing. The prefactors haven't been checked against measurements, and an error of 0.1 eV in a barrier changes a rate 49-fold at 25 °C and 5.6-fold at 400 °C.", "hopping, in the easiest direction": {"prefactor": "6.2e12, 7.8e12, 1.1e13, 1.4e13 (assumed to be kT/h, so these rates may be tenfold off or more)", "r²SCAN+rVV10": "9.0e-3, 1.1e1, 3.8e4, 3.7e6", "rev-vdW-DF2": "7.9e-8, 9.9e-4, 5.0e1, 2.2e4", "HSE06": "3.0e-2, 2.8e1, 7.5e4, 6.4e6", "fastest_over_slowest": "3.8e5, 2.9e4, 1.5e3, 3.0e2"}}, "routes_in_r²SCAN+rVV10": {"barrier for hopping, in the easiest direction": "Routes of this height span the whole plane. On the corrected potential one of them has 3 moves, of 2.0, 1.7 and 2.9 Å, and advances by (3.6, 3.1) Å."}, "sites_and_saddles_in_r²SCAN+rVV10": {"lowest site": {"nearest_neighbours_A": "1 O at 1.50, 1 Al at 1.89", "height_over_the_clean_slab's_outermost_atom_A": 1.33, "most_displaced_atom_of_the_slab": "Al, by 0.41 Å", "adatom's_Bader_charge_e": -0.53, "adatom's_Hirshfeld_moment_muB": 0.82, "cell's_moment_muB": 1.0, "highest_filled_and_lowest_empty_level_at_the_sampled_k_points_from_the_vacuum_eV": {"r²SCAN+rVV10": [-5.64, -2.95], "HSE06+D3(BJ)": [-6.41, -2.41]}, "atoms_around_the_adatom_A": "N 0.00 0.00 0.00; O 0.10 0.00 -1.50; Al -1.53 0.60 -0.93; Al 1.29 1.12 -2.39; O -0.79 -2.43 -1.49; O 1.75 -2.05 -1.50; O 0.87 2.60 -1.47; Al 0.37 -1.56 -2.69; O -2.72 -0.49 -1.48; O -1.72 2.21 -1.47; O 2.77 0.66 -1.48; Al 3.05 -0.99 -1.29; Al -2.32 -2.00 -2.33; O -0.12 1.55 -3.61; O 1.54 -0.37 -3.62; O -1.20 -1.07 -3.63; Al -0.54 3.14 -2.60"}, "saddle of the hop": {"energy_over_the_lowest_site_eV": 0.878, "nearest_neighbours_A": "1 O at 3.03, 1 O at 3.06, 1 O at 3.07, 1 Al at 3.68, 1 Al at 3.72, 1 Al at 3.75, 1 Al at 3.81", "height_over_the_clean_slab's_outermost_atom_A": 2.51, "most_displaced_atom_of_the_slab": "Al, by 0.01 Å", "adatom's_Bader_charge_e": -0.02, "adatom's_Hirshfeld_moment_muB": 2.9, "cell's_moment_muB": 3.0, "highest_filled_and_lowest_empty_level_at_the_sampled_k_points_from_the_vacuum_eV": {"r²SCAN+rVV10": [-6.71, -3.02], "HSE06+D3(BJ)": [-7.42, -2.57]}, "adatom's_rough_share_of_the_motion_along_the_path": 1.0, "atoms_around_the_adatom_A": "N 0.00 0.00 0.00; O 1.34 -0.54 -2.66; O -0.28 1.50 -2.66; O -1.23 -0.92 -2.66; Al 2.64 0.53 -2.51; Al -0.95 -2.58 -2.51; Al -1.85 2.09 -2.51; Al -0.05 0.01 -3.81; O 2.37 2.19 -2.65; O 0.62 -3.17 -2.65"}, "other site 1": {"energy_over_the_lowest_site_eV": 0.655, "nearest_neighbours_A": "1 Al at 2.13", "height_over_the_clean_slab's_outermost_atom_A": 2.3, "most_displaced_atom_of_the_slab": "Al, by 0.17 Å", "adatom's_Bader_charge_e": -0.14, "adatom's_Hirshfeld_moment_muB": 2.65, "cell's_moment_muB": 3.0, "highest_filled_and_lowest_empty_level_at_the_sampled_k_points_from_the_vacuum_eV": {"r²SCAN+rVV10": [-6.52, -5.61]}, "atoms_around_the_adatom_A": "N 0.00 0.00 0.00; Al -0.12 -0.02 -2.13; O 1.44 -0.61 -2.46; O -0.40 1.62 -2.46; O -1.41 -1.08 -2.45; O 2.17 2.02 -2.44; O 0.50 -3.03 -2.44; O -3.04 0.94 -2.44"}}, "in_the_other_searches": {"PBEsol": {"lowest site": {"nearest_neighbours_A": "1 O at 1.48, 1 Al at 1.89", "size_of_the_adatom's_moment_muB": 0.79}, "saddle of the easiest hop": {"nearest_neighbours_A": "1 O at 2.96, 1 O at 3.02, 1 O at 3.14, 1 Al at 3.63, 1 Al at 3.69, 1 Al at 3.80, 1 Al at 3.89", "size_of_the_adatom's_moment_muB": 2.88}}}, "clean_surface": {"band_edges_on_a_Γ_centred_3x3_mesh_from_the_vacuum_eV": {"r²SCAN+rVV10": [-6.64, -1.28], "HSE06+D3(BJ)": [-7.36, -1.19]}, "the_same_at_the_k_points_of_the_adatom's_runs,_which_can_miss_the_edges": {"r²SCAN+rVV10": [-6.65, -1.28], "HSE06+D3(BJ)": [-7.36, -1.19]}}, "free_atom": {"moment_muB": {"r²SCAN+rVV10": 3.0, "rev-vdW-DF2": 3.0, "PBEsol": 3.0, "HSE06+D3(BJ)": 3.0}}, "notes_on_the_results": {"doubts": ["The search in r²SCAN+rVV10 and PBEsol ended with a site or path that DFT hadn't converged and that might change a barrier.", "In r²SCAN+rVV10 and PBEsol the routes are those of an earlier round of the search. The last round's corrected potential lost one of them, or put its site or top at a point that DFT hadn't converged, within 0.1 eV.", "In r²SCAN+rVV10, rev-vdW-DF2, PBEsol and HSE06+D3(BJ) the spin differs between a site and its saddle. The barrier assumes that it changes freely, and a crossing of the two states elsewhere on the path could lie higher."]}, "run_times": ["r²SCAN+rVV10 relaxation of a clean slab (140 atoms): 122 s on 16 vCPUs (AMD EPYC).", "search for sites and paths on the learned potential PET-MAD-S v1.6.0 (141 atoms): 857 s on 16 vCPUs (AMD EPYC).", "r²SCAN+rVV10 single points that steer the search in the DFT code, 19 runs (141 atoms): 87 to 1,104 s each on 16 vCPUs (AMD EPYC, AMD EPYC 9755, Intel Xeon, Intel Xeon 6975P-C).", "search for sites and paths on the learned potential PET-MAD-S v1.6.0, corrected to the DFT points so far, 10 runs (141 atoms): 783 to 11,097 s each on 16 vCPUs (AMD EPYC, Intel Xeon).", "r²SCAN+rVV10 points that settle a minimum, and its search for lower states, in the DFT code, 2 runs (141 atoms): 687 to 850 s each on 16 vCPUs (AMD EPYC, AMD EPYC 9755).", "r²SCAN+rVV10 points that settle a saddle, and its search for lower states, in the DFT code, 10 runs (141 atoms): 235 to 5,707 s each on 16 vCPUs (AMD EPYC, AMD EPYC 9755, Intel Xeon).", "r²SCAN+rVV10 single points that steer the search in the DFT code (141 atoms): 24 s on one H100.", "r²SCAN+rVV10 points that settle a saddle, and its search for lower states, in the DFT code, 3 runs (141 atoms): 44 to 89 s each on one H100.", "r²SCAN+rVV10 points that settle a minimum, and its search for lower states, in the DFT code, 2 runs (141 atoms): 50 to 61 s each on one H100.", "search for sites and paths on the learned potential PET-OMat-S v1.0.0, corrected to the DFT points so far, 16 runs (141 atoms): 735 to 10,087 s each on 16 vCPUs (AMD EPYC, Intel Xeon).", "r²SCAN+rVV10 single point of a clean slab, with the search for lower states, in the DFT code (140 atoms): 86 s on 16 vCPUs (AMD EPYC).", "r²SCAN+rVV10 states of a free atom in the DFT code (1 atoms): 46 s on 8 vCPUs (AMD EPYC).", "r²SCAN+rVV10 single point of a clean slab, for its band edges, in the DFT code (140 atoms): 7 s on one H200.", "r²SCAN+rVV10 single points for the adatom's vibrations in the DFT code, 2 runs (141 atoms): 23 to 25 s each on one H100.", "rev-vdW-DF2 relaxation of a clean slab, 2 runs (140 atoms): 38 to 156 s each on 16 vCPUs (AMD EPYC).", "rev-vdW-DF2 single point of a clean slab, with the search for lower states, in the DFT code (140 atoms): 111 s on 16 vCPUs (AMD EPYC).", "rev-vdW-DF2 states of a free atom in the DFT code (1 atoms): 34 s on 8 vCPUs (AMD EPYC).", "rev-vdW-DF2 points that settle a minimum, and its search for lower states, in the DFT code (141 atoms): 26 s on one H100.", "rev-vdW-DF2 points that settle a saddle, and its search for lower states, in the DFT code (141 atoms): 35 s on one H100.", "PBEsol relaxation of a clean slab, 2 runs (140 atoms): 20 to 128 s each on 16 vCPUs (AMD EPYC).", "PBEsol single point of a clean slab, with the search for lower states, in the DFT code (140 atoms): 84 s on 16 vCPUs (AMD EPYC).", "PBEsol states of a free atom in the DFT code (1 atoms): 15 s on 8 vCPUs (AMD EPYC).", "PBEsol points that settle a minimum, and its search for lower states, in the DFT code, 5 runs (141 atoms): 32 to 46 s each on one H100.", "PBEsol points that settle a saddle, and its search for lower states, in the DFT code, 18 runs (141 atoms): 39 to 170 s each on one H100.", "PBEsol single points that steer the search in the DFT code, 14 runs (141 atoms): 12 to 25 s each on one H100.", "HSE06+D3(BJ) single point of a clean slab, with the search for lower states, in the DFT code (140 atoms): 36 s on one H200.", "HSE06+D3(BJ) states of a free atom in the DFT code (1 atoms): 25 s on 8 vCPUs (AMD EPYC).", "HSE06+D3(BJ) single point of a clean slab, for its band edges, in the DFT code (140 atoms): 9 s on one H200.", "HSE06+D3(BJ) single points, with the search for lower states, in the DFT code (141 atoms): 83 s on one H100."]}